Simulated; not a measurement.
{"formula": "Mg3TaPd12", "space_group": "P4/mmm", "property": "Bader charges", "method": {"name": "r²SCAN, with Bader's analysis of the density", "program": "our DFT code", "known_error": "In our tests on over 100 crystals, our DFT code's and VASP's mean charges of an element differed by 0.01 e in the median, and by about 0.3 e at most, in perchlorates, where our DFT code's match a calculation with all the electrons."}, "notes": ["Sites are numbered by element in the order of the structure's list, and are given only where an element's atoms differ by 0.05 e or more.", "A Bader charge is not an oxidation state: in a salt it's usually smaller, and in an alloy it also counts how the atoms share the space.", "Our own script averages the atoms' charges, and gives any maximum of the density on a bond between two like atoms of a non-metal or metalloid to those atoms.", "Electrons between the atoms, as in an electride, count as an atom's unless the density has a maximum there.", "The values leave out spin–orbit coupling."], "structure": {"cell": {"a": 3.929, "c": 15.761}, "sites": [["Mg", "1a", 0, 0, 0], ["Mg", "2g", 0, 0, 0.2484], ["Ta", "1b", 0, 0, 0.5], ["Pd", "1c", 0.5, 0.5, 0], ["Pd", "1d", 0.5, 0.5, 0.5], ["Pd", "2h", 0.5, 0.5, 0.252], ["Pd", "4i", 0, 0.5, 0.125], ["Pd", "4i", 0, 0.5, 0.3792]], "relaxed_in": "r²SCAN", "starting_structure": "a calculated one from the Alexandria database"}, "values": {"mean_charges_e": {"Mg": 1.61, "Ta": 1.65, "Pd": -0.54}, "charges_of_unlike_sites_e": {"Pd1": -0.55, "Pd2": -0.46, "Pd3": -0.6, "Pd4": -0.55, "Pd5": -0.52}, "mean_basin_volumes_Å3": {"Mg": 5.4, "Ta": 12.7, "Pd": 17.9}}, "ground_state": {"method": "r²SCAN", "program": "our DFT code", "energy_above_hull_meV_per_atom": 19, "magnetic_order": "none"}, "run_times": {"this_property": ["Our DFT code, r²SCAN single point with Bader charges (16 atoms, 864 k-points): 48 s on 16 vCPUs (Intel Xeon)."]}}